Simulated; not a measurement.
{"series": "Ca through openings in monolayer 1H-MoS₂", "what_changes": "the opening", "about": "These values are gathered from the members' own records, and the series may have further members that aren't given here. A pair of members is compared in the methods that have both. The methods disagree on it if two put it in opposite orders, each by more than any stated margin, and it's otherwise too close to tell if one is within that margin. Signs are counted likewise. A percentage is null where the mean size is within the margin. Agreement between methods doesn't show that they're right.", "quantities": [{"quantity": "the barrier for one neutral atom to pass through, from where it lands on the upper face (0 where it falls into the opening; a low one can hide a deep trap, as it leaves out the energy to get away), in eV", "methods_and_checks": ["Plane-wave PAW DFT in our DFT code, on a neutral, free-standing sheet. r²SCAN+rVV10 (in TaS₂ and NbS₂, rev-vdW-DF2) relaxed the minima and paths, which the learned potential PET-MAD-S 1.6 proposed, and the other functionals are single points at its structures. The barriers are unchecked, as we found no measured one for a metal's passage through a known opening. Against related measurements, mostly on supported sheets or bulk crystals, r²SCAN+rVV10 missed two of our marks. Taking a top under the free atom's energy plus 0.3 eV as passable, it gave 4 of 5 reported outcomes (3 of them inferred with DFT's help), but not the only one that was blocked, Au at bilayer silica. For K on graphene it gave a binding 46% (0.46 eV) stronger, and a height just over 7% lower, than those on graphite, against marks of 25% and 7%. It met our marks on 6 bond lengths in graphene's holes (1.2% off on average; 4 are EXAFS fits of N-doped carbon powders) and on adatoms' sites and magnetism (5 of 6 right, but not Co's site). The search can miss a lower path or minimum. A second one, with other random starts and twice the effort, moved 5 of 58 random cases' barriers by over 0.1 eV: one down by 0.4 eV (53%), and four up by 8 to 14%. Another learned potential led DFT to a barrier over 0.1 eV lower in 2 of 27 (by 4 to 5%), and to such a deeper minimum in 1 of 28 (by 7% of its binding). Cells about twice as large moved 10 barriers by 0.05 eV on average (1.5% of their mean, but 45% of the smallest), and their binding energies by up to 7%, though the cases that depend most on the k-mesh weren't among them. In 4 cases VASP, on the same structures, differed by up to 0.02 eV in the barrier (at most 8%) and up to 0.13 eV in the binding energy (29% of that one)."], "members": [{"member": "Nb in place of one Mo", "r²SCAN+rVV10": 7.91, "HSE06+rVV10": 7.61, "rev-vdW-DF2": 7.64, "RPBE": 7.97}, {"member": "O in place of both S atoms of one column", "note": "In r²SCAN+rVV10 the cell's moment is 2 μB at the upper landing and 0 at the top, so the barrier assumes that the spin changes freely on the way. The finer k-mesh moved r²SCAN+rVV10's binding energy from 2.87 to 2.59 eV, so it probably depends on the cell's size too. On that mesh the guest leaves a band partly filled, which at this coverage costs an energy that a lone atom wouldn't pay.", "r²SCAN+rVV10": 5.79, "HSE06+rVV10": 5.35, "rev-vdW-DF2": 5.46, "RPBE": 5.72}, {"member": "O in place of one S of the upper face", "note": "In r²SCAN+rVV10 the cell's moment is 2 μB at the upper landing and 0 at the top, so the barrier assumes that the spin changes freely on the way. The finer k-mesh moved r²SCAN+rVV10's binding energy from 2.92 to 2.66 eV, so it probably depends on the cell's size too. On that mesh the guest leaves a band partly filled, which at this coverage costs an energy that a lone atom wouldn't pay.", "r²SCAN+rVV10": 6.48, "HSE06+rVV10": 6.11, "rev-vdW-DF2": 6.12, "RPBE": 6.35}, {"member": "Re in place of one Mo", "r²SCAN+rVV10": 5.77, "HSE06+rVV10": 5.43, "rev-vdW-DF2": 5.65, "RPBE": 5.96}, {"member": "a 21.8° tilt boundary of pentagons and heptagons, with Mo–Mo bonds", "note": "At the top an electronic state lies 0.06 eV under the one that the band followed. Its energy is given, though the structure isn't that state's own saddle.", "r²SCAN+rVV10": 5.38, "HSE06+rVV10": 5.2, "rev-vdW-DF2": 5.14, "RPBE": 5.53}, {"member": "a 21.8° tilt boundary of pentagons and heptagons, with S–S bonds", "r²SCAN+rVV10": 2.91, "HSE06+rVV10": 2.7, "rev-vdW-DF2": 2.76, "RPBE": 3.08}, {"member": "no defect", "note": "In r²SCAN+rVV10 the cell's moment is 2 μB at the upper landing and 0 at the top, so the barrier assumes that the spin changes freely on the way.", "r²SCAN+rVV10": 6.45, "HSE06+rVV10": 6.12, "rev-vdW-DF2": 6.24, "RPBE": 6.6}, {"member": "one Mo vacancy", "note": "A trap lies on the path, out of which the atom has to climb about 1.8 eV in r²SCAN+rVV10, more than the barrier from above. In r²SCAN+rVV10 the cell's moment is 0 μB at the upper landing and 2 at the top, so the barrier assumes that the spin changes freely on the way. In r²SCAN+rVV10 the opening holds the atom 5.0 eV more tightly than the perfect sheet does, so getting away costs more than passing.", "r²SCAN+rVV10": 0.5, "HSE06+rVV10": 0.29, "rev-vdW-DF2": 0.47, "RPBE": 0.51}, {"member": "one S vacancy in the upper face", "note": "One end of the highest band was in another electronic state than its minimum, and 0.11 eV from it.", "r²SCAN+rVV10": 7.48, "HSE06+rVV10": 7.56, "rev-vdW-DF2": 7.16, "RPBE": 7.22}, {"member": "two S vacancies, one in each face and as close as they can be", "r²SCAN+rVV10": 6.03, "HSE06+rVV10": 5.58, "rev-vdW-DF2": 5.79, "RPBE": 6.21}, {"member": "two neighbouring S vacancies in the upper face", "r²SCAN+rVV10": 6.03, "HSE06+rVV10": 6.08, "rev-vdW-DF2": 5.99, "RPBE": 6.15}, {"member": "a vacancy of one Mo and three of its S neighbours (cut from the upper face)", "note": "In r²SCAN+rVV10 the opening holds the atom 2.6 eV more tightly than the perfect sheet does, so getting away costs more than passing.", "r²SCAN+rVV10": 1.24, "HSE06+rVV10": 1.11, "rev-vdW-DF2": 1.29, "RPBE": 1.26}, {"member": "two neighbouring empty S columns", "note": "In r²SCAN+rVV10 the cell's moment is 0 μB at the upper landing and 2 at the top, so the barrier assumes that the spin changes freely on the way.", "r²SCAN+rVV10": 3.87, "HSE06+rVV10": 3.52, "rev-vdW-DF2": 3.86, "RPBE": 4.13}, {"member": "three empty S columns about one ring", "r²SCAN+rVV10": 2.96, "HSE06+rVV10": 2.95, "rev-vdW-DF2": 3.09, "RPBE": 3.05}, {"member": "a vacancy of one Mo and all its six S neighbours", "note": "In r²SCAN+rVV10 the opening holds the atom 3.8 eV more tightly than the perfect sheet does, so getting away costs more than passing. ", "r²SCAN+rVV10": 0.81, "HSE06+rVV10": 0.54, "rev-vdW-DF2": 0.67, "RPBE": 0.84}], "agreement": {"margin": 0.1, "all methods": {"on_each_member's_sign": {"agree": 15, "disagree": 0}, "on_each_pair's_order": {"agree": 98, "disagree": 0, "too_close_to_tell": 7}}, "HSE06+rVV10 against r²SCAN+rVV10": {"on_each_member's_sign": {"agree": 15, "disagree": 0}, "on_each_pair's_order": {"agree": 98, "disagree": 0, "too_close_to_tell": 7}, "mean_difference": -0.231, "mean_absolute_difference_as_percent_of_the_mean_size": 5.3, "mean_absolute_difference_in_changes_between_members_as_percent_of_their_mean_size": 6.9}, "rev-vdW-DF2 against r²SCAN+rVV10": {"on_each_member's_sign": {"agree": 15, "disagree": 0}, "on_each_pair's_order": {"agree": 101, "disagree": 0, "too_close_to_tell": 4}, "mean_difference": -0.152, "mean_absolute_difference_in_changes_between_members_as_percent_of_their_mean_size": 6.2}, "RPBE against r²SCAN+rVV10": {"on_each_member's_sign": {"agree": 15, "disagree": 0}, "on_each_pair's_order": {"agree": 101, "disagree": 0, "too_close_to_tell": 4}, "mean_difference": 0.0647, "mean_absolute_difference_as_percent_of_the_mean_size": 2.7, "mean_absolute_difference_in_changes_between_members_as_percent_of_their_mean_size": 5.6}}}, {"quantity": "the atom's binding energy in the deepest minimum that was found at the opening with the sheet's atoms in their places, from the free atom (positive where it binds), in eV", "methods_and_checks": ["Plane-wave PAW DFT in our DFT code, on a neutral, free-standing sheet. r²SCAN+rVV10 (in TaS₂ and NbS₂, rev-vdW-DF2) relaxed the minima and paths, which the learned potential PET-MAD-S 1.6 proposed, and the other functionals are single points at its structures. The barriers are unchecked, as we found no measured one for a metal's passage through a known opening. Against related measurements, mostly on supported sheets or bulk crystals, r²SCAN+rVV10 missed two of our marks. Taking a top under the free atom's energy plus 0.3 eV as passable, it gave 4 of 5 reported outcomes (3 of them inferred with DFT's help), but not the only one that was blocked, Au at bilayer silica. For K on graphene it gave a binding 46% (0.46 eV) stronger, and a height just over 7% lower, than those on graphite, against marks of 25% and 7%. It met our marks on 6 bond lengths in graphene's holes (1.2% off on average; 4 are EXAFS fits of N-doped carbon powders) and on adatoms' sites and magnetism (5 of 6 right, but not Co's site). The search can miss a lower path or minimum. A second one, with other random starts and twice the effort, moved 5 of 58 random cases' barriers by over 0.1 eV: one down by 0.4 eV (53%), and four up by 8 to 14%. Another learned potential led DFT to a barrier over 0.1 eV lower in 2 of 27 (by 4 to 5%), and to such a deeper minimum in 1 of 28 (by 7% of its binding). Cells about twice as large moved 10 barriers by 0.05 eV on average (1.5% of their mean, but 45% of the smallest), and their binding energies by up to 7%, though the cases that depend most on the k-mesh weren't among them. In 4 cases VASP, on the same structures, differed by up to 0.02 eV in the barrier (at most 8%) and up to 0.13 eV in the binding energy (29% of that one)."], "members": [{"member": "Nb in place of one Mo", "r²SCAN+rVV10": 3.62, "HSE06+rVV10": 3.51, "rev-vdW-DF2": 3.1, "RPBE": 2.52}, {"member": "O in place of both S atoms of one column", "note": "The finer k-mesh moved r²SCAN+rVV10's binding energy from 2.87 to 2.59 eV, so it probably depends on the cell's size too. On that mesh the guest leaves a band partly filled, which at this coverage costs an energy that a lone atom wouldn't pay.", "r²SCAN+rVV10": 2.59, "HSE06+rVV10": 2.41, "rev-vdW-DF2": 1.98, "RPBE": 1.27}, {"member": "O in place of one S of the upper face", "note": "The finer k-mesh moved r²SCAN+rVV10's binding energy from 2.92 to 2.66 eV, so it probably depends on the cell's size too. On that mesh the guest leaves a band partly filled, which at this coverage costs an energy that a lone atom wouldn't pay.", "r²SCAN+rVV10": 2.66, "HSE06+rVV10": 2.47, "rev-vdW-DF2": 2.05, "RPBE": 1.34}, {"member": "Re in place of one Mo", "r²SCAN+rVV10": 2.09, "HSE06+rVV10": 1.96, "rev-vdW-DF2": 1.69, "RPBE": 1.08}, {"member": "a 21.8° tilt boundary of pentagons and heptagons, with Mo–Mo bonds", "note": "At the top an electronic state lies 0.06 eV under the one that the band followed. Its energy is given, though the structure isn't that state's own saddle.", "r²SCAN+rVV10": 4.96, "HSE06+rVV10": 5.0, "rev-vdW-DF2": 4.28, "RPBE": 3.7}, {"member": "a 21.8° tilt boundary of pentagons and heptagons, with S–S bonds", "r²SCAN+rVV10": 4.4, "HSE06+rVV10": 4.2, "rev-vdW-DF2": 3.84, "RPBE": 3.15}, {"member": "no defect", "r²SCAN+rVV10": 1.76, "HSE06+rVV10": 1.55, "rev-vdW-DF2": 1.35, "RPBE": 0.75}, {"member": "one Mo vacancy", "r²SCAN+rVV10": 6.78, "HSE06+rVV10": 7.08, "rev-vdW-DF2": 6.04, "RPBE": 5.23}, {"member": "one S vacancy in the upper face", "note": "One end of the highest band was in another electronic state than its minimum, and 0.11 eV from it.", "r²SCAN+rVV10": 4.25, "HSE06+rVV10": 4.22, "rev-vdW-DF2": 3.6, "RPBE": 3.08}, {"member": "two S vacancies, one in each face and as close as they can be", "r²SCAN+rVV10": 3.9, "HSE06+rVV10": 3.82, "rev-vdW-DF2": 3.39, "RPBE": 2.83}, {"member": "two neighbouring S vacancies in the upper face", "note": "In r²SCAN+rVV10 a minimum away from the opening lies 0.06 eV deeper.", "r²SCAN+rVV10": 4.23, "HSE06+rVV10": 4.12, "rev-vdW-DF2": 3.74, "RPBE": 3.21}, {"member": "a vacancy of one Mo and three of its S neighbours (cut from the upper face)", "r²SCAN+rVV10": 4.38, "HSE06+rVV10": 4.22, "rev-vdW-DF2": 3.87, "RPBE": 3.35}, {"member": "two neighbouring empty S columns", "note": "In r²SCAN+rVV10 a minimum with an atom of the sheet out of its place lies 0.28 eV deeper.", "r²SCAN+rVV10": 4.52, "HSE06+rVV10": 4.41, "rev-vdW-DF2": 3.85, "RPBE": 3.33}, {"member": "three empty S columns about one ring", "note": "In r²SCAN+rVV10 a minimum with an atom of the sheet out of its place lies 0.41 eV deeper.", "r²SCAN+rVV10": 4.84, "HSE06+rVV10": 4.52, "rev-vdW-DF2": 4.51, "RPBE": 3.93}, {"member": "a vacancy of one Mo and all its six S neighbours", "r²SCAN+rVV10": 5.59, "HSE06+rVV10": 5.41, "rev-vdW-DF2": 5.11, "RPBE": 4.64}], "agreement": {"margin": 0.1, "all methods": {"on_each_member's_sign": {"agree": 15, "disagree": 0}, "on_each_pair's_order": {"agree": 95, "disagree": 1, "too_close_to_tell": 9}}, "HSE06+rVV10 against r²SCAN+rVV10": {"on_each_member's_sign": {"agree": 15, "disagree": 0}, "on_each_pair's_order": {"agree": 98, "disagree": 0, "too_close_to_tell": 7}, "mean_difference": -0.111, "mean_absolute_difference_as_percent_of_the_mean_size": 3.9, "mean_absolute_difference_in_changes_between_members_as_percent_of_their_mean_size": 9.3}, "rev-vdW-DF2 against r²SCAN+rVV10": {"on_each_member's_sign": {"agree": 15, "disagree": 0}, "on_each_pair's_order": {"agree": 98, "disagree": 1, "too_close_to_tell": 6}, "mean_difference": -0.545, "mean_absolute_difference_as_percent_of_the_mean_size": 13.5, "mean_absolute_difference_in_changes_between_members_as_percent_of_their_mean_size": 8.9}, "RPBE against r²SCAN+rVV10": {"on_each_member's_sign": {"agree": 15, "disagree": 0}, "on_each_pair's_order": {"agree": 98, "disagree": 1, "too_close_to_tell": 6}, "mean_difference": -1.14, "mean_absolute_difference_as_percent_of_the_mean_size": 28.3, "mean_absolute_difference_in_changes_between_members_as_percent_of_their_mean_size": 12.9}}}]}